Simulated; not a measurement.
{"formula": "Cs2AlU3O12", "space_group": "R-3m", "property": "orbital make-up of the electronic states", "method": {"name": "r²SCAN, with Löwdin's projections of the states", "program": "our DFT code", "known_error": "In our tests on 61 crystals, our DFT code and VASP agreed within 0.05 eV on a centre and 1 point on a share nine times in ten, but another choice of orbitals often changes a share by 10 to 60% of itself, and typically moves a centre by 0.1 eV, or by 0.3 for an early metal's d and 0.7 for a metal's p."}, "notes": ["Our DFT code projects the states on free atoms' orbitals, made orthogonal by Löwdin's method, and our own script averages over energy, so counts and shares are approximate.", "A shell's centre is the mean energy of the middle 80% of its filled states, over all its element's atoms, and its marks are the means around their 10% and 90% points. Its count includes its share of the bonds, so a formally empty shell has one too.", "What a shell has below the lowest energy that is counted, as in the 2s bands of N, O and F, is left out, so its count can be short.", "Energies are from the Fermi level, and states are counted down to −12 eV, or −17 for Cs 5p. A shell may have gaps between its marks, so its centre is a mean and needn't be a level. Weight in a distant band can pull a mark far out, and the centre too.", "In reality the 5f states of U are much changed by spin–orbit coupling and by correlation, which are left out, so their figures are only a rough guide.", "Densities of states are of both spins, and are converged to about 5%, except beside narrow peaks and in dips. Those at the Fermi level are averaged over about 0.1 eV, so beside a steep edge they take in its tail.", "The empty d shell of Cs isn't projected on, though those of Ca, Sr and Ba are. So the other atoms' figures take in part of that weight, and can read up to about a fifth higher than they would beside one of those three.", "The rest of the states lies in shells that aren't named, such as most elements' outer s, or in no orbital, as between the atoms. Most metals' empty p shells aren't projected on, so their neighbours' counts and shares take in part of that weight.", "The d shell of U is wide enough to take in part of the neighbours' states, so its weight in the filled states and at the Fermi level can be too high.", "These states are calculated without spin–orbit coupling, which would split Cs 5p."], "caution": "The crystal's structure or ground state is in some doubt; see the notes after the results.", "structure": {"cell": {"a": 7.915, "c": 17.249}, "sites": [["Cs", "6c", 0, 0, 0.373], ["Al", "3a", 0, 0, 0], ["U", "9d", 0.5, 0, 0.5], ["O", "18h", 0.1148, 0.8852, 0.9384], ["O", "18h", 0.1268, 0.8732, 0.1967]], "relaxed_in": "r²SCAN", "starting_structure": "a calculated one from the Alexandria database"}, "values": {"filled_shells": {"Cs 5p": {"electrons_per_atom": 5.9, "centre_eV": -6.59, "lower_mark_eV": -6.8, "upper_mark_eV": -6.2}, "Al 3p": {"electrons_per_atom": 0.6, "centre_eV": -3.82, "lower_mark_eV": -5.0, "upper_mark_eV": -1.7}, "U 6d": {"electrons_per_atom": 1.7, "centre_eV": -3.15, "lower_mark_eV": -4.7, "upper_mark_eV": -1.7}, "U 5f": {"electrons_per_atom": 2.5, "centre_eV": -1.89, "lower_mark_eV": -3.1, "upper_mark_eV": -0.5}, "O 2p": {"electrons_per_atom": 4.6, "centre_eV": -2.1, "lower_mark_eV": -4.0, "upper_mark_eV": -0.4}}, "states_at_the_fermi_level_per_eV_per_atom": 0.43, "mean_states_per_eV_per_atom_in_ranges_from_the_fermi_level": {"−1.5 to 0 eV": 0.8, "−0.3 to 0 eV": 0.94, "0 to 0.3 eV": 0.19, "0 to 1.5 eV": 0.038}, "shares_at_the_fermi_level_percent": {"O 2p": 82, "U 5f": 10, "the rest": 8}, "states_at_the_fermi_level_per_eV_per_atom_of_its_element": {"Al 3p": 0.004, "U 6d": 0.01, "U 5f": 0.26, "O 2p": 0.53}}, "ground_state": {"method": "r²SCAN", "program": "our DFT code", "energy_above_hull_meV_per_atom": 55, "magnetic_order": "none"}, "notes_on_the_results": {"notes": ["Within 1.5 eV of the Fermi level the density of states, per eV and atom and averaged over about 0.1 eV, is highest (1.10) at −0.25 eV. Within 1.5 eV of the Fermi level it is lowest (0.000) at +1.25 eV.", "The remaining notes are on the crystal's structure and ground state.", "The ground state's Fermi level lies about 0.2 eV below a gap of about 2.0 eV, with 1 hole between them for every 18 atoms.", "By the formula's charges, its anions' p bands have holes, which r²SCAN tends to spread too far. A real crystal would probably trap those, on single anions or between two, and so have a gap."]}, "run_times": {"this_property": ["Our DFT code, r²SCAN single point with density of states (18 atoms, 6×6×6 k-mesh, 11×11×11 k-mesh for the density of states): 68 s on 16 vCPUs (Intel Xeon)."]}}